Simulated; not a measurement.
{"formula": "LaAs2", "space_group": "Cc", "property": "point defect", "of": {"defect": "O on As's site", "site": ["As", "4a", 0.2029, 0.3772, 0.0967]}, "method": {"name": "HSE06 supercell at one k-point, with the atoms held where r²SCAN left them after a search in PBEsol, and corrected for its size", "program": "VASP 6.6.1, with our DFT code for the band gap and the permittivities, and pydefect 0.10.1 for the correction"}, "notes": ["Only the nearest neighbours are listed, so longer bonds may be left out."], "caution": "Some of these results are doubtful; see the notes after them.", "structure": {"cell": {"a": 12.981, "b": 14.556, "c": 9.155, "beta": 134.81}, "sites": [["La", "4a", 0, 0.0405, 0], ["La", "4a", 0.1048, 0.4584, 0.304], ["La", "4a", 0.1833, 0.2218, 0.6023], ["La", "4a", 0.3898, 0.1973, 0.2067], ["As", "4a", 0.0803, 0.1286, 0.7864], ["As", "4a", 0.2029, 0.3772, 0.0967], ["As", "4a", 0.2926, 0.1274, 0.4276], ["As", "4a", 0.3136, 0.0256, 0.6752], ["As", "4a", 0.3201, 0.3735, 0.9687], ["As", "4a", 0.3947, 0.3725, 0.6937], ["As", "4a", 0.479, 0.1188, 0.9879], ["As", "4a", 0.4858, 0.2477, 0.6289]], "relaxed_in": "r²SCAN", "starting_structure": "a measured one from the Crystallography Open Database"}, "values": {"host_band_gap_eV": 1.05, "stable_charges": [1, -1], "transition_levels": [{"charges": "+1/-1", "above_valence_band_eV": 0.75, "below_conduction_band_eV": 0.3}]}, "ground_state": {"method": "r²SCAN", "program": "our DFT code", "energy_above_hull_meV_per_atom": 0, "magnetic_order": "none"}, "notes_on_the_results": {"notes": ["Charges from +1 to −1 were calculated, in a supercell of 48 atoms whose images lie 9.8 Å apart. There, at one mean-value k-point, away from Γ, VASP relaxed twelve defect structures with PBEsol, and then, with r²SCAN, the best at each charge that the defect held. A relaxation stops, often at its first step in the second functional, once it is predicted to gain under 4 meV more in the first or 8 meV in the second, and that gain is counted. One that runs out of steps may have up to 50 meV left. The size correction (after Kumagai and Oba) uses a static permittivity of 25 to 26 by axis. Of three sites it is on the one that is lowest at a charge of +1, by 1.98 and 2.17 eV in PBEsol. Its other charges were started only there, and on another site its levels may differ. Of the eight sites that As has, only three were calculated.", "VASP then ran HSE06 on three of the defect's structures and on the perfect cell, with the atoms held. Those are the states that were stable in r²SCAN or might become so, and the hybrid hasn't tested any other charge. The valence-band top is the perfect cell's highest level, moved by r²SCAN's step from its k-point to the true top, and the gap of 1.1 eV is HSE06's by our DFT code.", "As the Fermi level rises through the gap, the defect's charge goes from +1 to −1. (+1/−1) lies 0.75 eV above the valence-band top and 0.30 eV below the conduction-band bottom. It takes more than one electron at once (negative U), and there the charge 0 lies 0.29 eV higher by a hydrogen-like estimate.", "Counting from the valence-band top, the study from r²SCAN's energies, in the same gap, has (+1/−1) at 0.68 eV.", "At a charge of +1, it has 3 La at 2.31 to 2.45 Å, where As had 1 As at 2.49 Å (of which 1 As is now 3.57 Å away), and lies 1.1 Å off the site. At a charge of −1, it has 3 La at 2.33 Å, where As had 1 As at 2.49 Å (of which 1 As is now 3.06 Å away), and lies 1.3 Å off the site, and one As atom has moved 0.7 Å towards the defect's site.", "Much of the conduction-band bottom lies on La, whose 4f levels r²SCAN misplaces, so the defect's levels are less sure than usual.", "Another form of this crystal is 1 meV per atom lower, so this one may be unstable to a distortion that this supercell can't hold.", "The remaining notes are on the crystal's structure and ground state.", "At its size, the gap in r²SCAN is typically 20 to 40% too narrow, by our tests, and can be under half the real one."], "on_the_method": {"known_error": "Twenty donors' levels were 0.13 eV from measured ones on average, but the eight deeper than 0.1 eV were 0.3 off and the worst 1.2."}}, "run_times": {"this_property": ["Our DFT code, r²SCAN single point (24 atoms, 16 k-points): 32 s on 4 vCPUs (Intel Xeon).", "Our DFT code, HSE06 single point with band energies (24 atoms, 3×3×3 k-mesh, bands at 3 k-points): 11 min on 32 vCPUs (Intel Xeon).", "Our DFT code, r²SCAN single point with band energies (24 atoms, 36 k-points, bands at 4 k-points): 29 s on 16 vCPUs (Intel Xeon).", "Our DFT code, r²SCAN DFPT Γ-point phonons, permittivity and Born charges with their ground state (24 atoms, 48 k-points, further k-points of its own for the field's response): 14 min on 16 vCPUs (Intel Xeon).", "pydefect, finite-size charge corrections, 13 runs: 2 to 3 s each on 4 vCPUs, summing to 30 s.", "Its runs, timed or not, include those on the perfect crystal, and the semilocal search for the defect's structures."]}}